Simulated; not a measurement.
{"formula": "Sr2CuAuAs2", "space_group": "P-6m2", "property": "relaxed structure and formation energy", "method": {"name": "r²SCAN", "program": "dft", "known_error": "On compounds other than oxides and halides in our tests, it missed measured formation enthalpies by 0.06 eV per atom and volumes by 1.6% on average. Its competing phases and elements may have used any of our builds. Put on one zero, their energies agreed within 0.13 meV per atom in nine of ten, but about one magnetic run in fifty ended in another state."}, "notes": ["A learned potential took the relaxation's first steps, and DFT finished it. No distortion of lower symmetry was looked for, except any that an order of spins or orbitals brings, so the crystal may be unstable against one.", "The values with spin–orbit coupling rest on a further run, with no atom moved. All the others leave it out.", "The hull is built from a list of measured and predicted phases of these elements, in the same method. Most of those were relaxed by a learned potential and then loosely by DFT, which in a few left the potential's cell as it was.", "In our tests the cohesive energies of 22 transition metals missed by 0.4 eV per atom on average, and a compound carries its elements' errors in proportion.", "A label such as As1 counts that element's sites, in the structure's order.", "The formation energy is relative to fcc Sr (ferromagnetic in r²SCAN, unlike the real metal; the moments lower that metal by about 8 meV per Sr atom), fcc Cu, fcc Au and black As (not its usual form).", "Our list of phases has no other structure of this formula, so none was compared."], "caution": "Some of these results are doubtful; see the notes after them.", "structure": {"cell": {"a": 4.388, "c": 8.526}, "sites": [["Sr", "2g", 0, 0, 0.2473], ["Cu", "1c", "1/3", "2/3", 0], ["Au", "1f", "2/3", "1/3", 0.5], ["As", "1d", "1/3", "2/3", 0.5], ["As", "1e", "2/3", "1/3", 0]], "relaxed_in": "r²SCAN", "before_relaxation": {"source": "a calculated one from the Open Quantum Materials Database", "space_group": "P-6m2", "cell": {"a": 4.429, "c": 8.557}, "sites": [["Sr", "2g", 0, 0, 0.2471], ["Cu", "1c", "1/3", "2/3", 0], ["Au", "1f", "2/3", "1/3", 0.5], ["As", "1d", "1/3", "2/3", 0.5], ["As", "1e", "2/3", "1/3", 0]]}}, "values": {"formation_energy_eV_per_atom": -0.983, "energy_above_hull_meV_per_atom": 21, "cohesive_energy_eV_per_atom": 3.76, "band_gap_eV": 0.0, "states_at_fermi_level_per_eV_per_atom": 0.019, "unenhanced_sommerfeld_coefficient_mJ_per_K2_per_mol_of_atoms": 0.05, "density_g_per_cm3": 6.84, "volume_Å3_per_atom": 23.7, "magnetic_order": "none", "formation_energy_with_spin_orbit_eV_per_atom": -0.988, "band_gap_with_spin_orbit_eV": 0.0, "states_at_fermi_level_with_spin_orbit_per_eV_per_atom": 0.016, "dimensions_of_bonding": 3, "is_polar": false, "nearest_neighbours_Å": {"Au–As": 2.53, "Cu–As": 2.53, "Sr–Cu": 3.3}, "neighbours": {"Sr": "3 Cu at 3.30 Å, 6 As (3 at 3.30 and 3 at 3.33 Å) and 3 Au at 3.33 Å [SrAs₆ octahedron, angles 83 to 97°]", "Cu": "3 As at 2.53 Å and 6 Sr at 3.30 Å [CuAs₃ trigonal plane]", "Au": "3 As at 2.53 Å and 6 Sr at 3.33 Å [AuAs₃ trigonal plane]", "As1": "3 Au at 2.53 Å and 6 Sr at 3.33 Å", "As2": "3 Cu at 2.53 Å and 6 Sr at 3.30 Å"}, "lowest_mixture_of_other_formulas": [{"formula": "SrAuAs", "space_group": "P6_3/mmc", "share_of_atoms": 0.5, "formation_energy_eV_per_atom": -1.062, "structure_is_from": "the Materials Project"}, {"formula": "SrCuAs", "space_group": "P6_3/mmc", "share_of_atoms": 0.5, "formation_energy_eV_per_atom": -0.944, "structure_is_from": "the Materials Project"}], "energy_above_that_mixture_meV_per_atom": 21}, "notes_on_the_results": {"notes": ["The states at the Fermi level are averaged over about 0.1 eV. The mesh of k-points doesn't resolve so few, so they and the Sommerfeld coefficient are only rough.", "Through its 6 As, Sr shares faces with 2 Sr, edges with 6 Sr, 3 Cu and 3 Au, and corners with 12 Sr (Sr–As–Sr 135°), 3 Cu and 3 Au. Through its 3 As, Cu shares edges with 6 Sr, and corners with 6 Sr and 6 Cu (Cu–As–Cu 120°). Through its 3 As, Au shares edges with 6 Sr, and corners with 6 Sr and 6 Au (Au–As–Au 120°).", "No lower state came from starting with parallel spins.", "It has no gap, as the valence and conduction bands overlap, by at least 0.23 eV.", "With spin–orbit coupling it has no gap, as the valence and conduction bands overlap by at least 0.07 eV. Without it there is none, as they overlap by at least 0.23 eV. The two overlaps come from different k-points, so a change in them needn't all be the coupling's."]}, "run_times": {"relaxation_and_ground_state": ["The learned potential PET-MAD, first guess at the structure, which DFT may not use (6 atoms): 11 s on 4 vCPUs (AMD EPYC).", "r²SCAN single point, 5 runs (6 atoms): from 7 s (81 k-points, spin-polarised) to 13 s (726 k-points) on 4 vCPUs (AMD EPYC), summing to 48 s.", "r²SCAN relaxation (6 atoms, 405 k-points, 5 steps): 19 s on 4 vCPUs (AMD EPYC).", "r²SCAN single point with band energies, 2 runs (6 atoms, 405 k-points): 13 s (bands at 6 k-points) and 27 s (bands at 147 k-points) on 4 vCPUs (AMD EPYC).", "r²SCAN single point with band energies (6 atoms, 405 k-points, bands at 412 k-points): 15 s on 16 vCPUs (AMD EPYC).", "r²SCAN single point with density of states (6 atoms, 196 k-points, 1,568-point k-mesh for the density of states): 19 s on 4 vCPUs (AMD EPYC).", "r²SCAN+SOC single point with density of states (6 atoms, 196 k-points, 1,568-point k-mesh for the density of states): 19 s on 16 vCPUs (AMD EPYC).", "r²SCAN+SOC single point with band energies (6 atoms, 196 k-points, bands at 10 k-points): 23 s on 4 vCPUs (AMD EPYC).", "Together these used 20 vCPU-minutes."]}}